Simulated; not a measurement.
{"material": "amorphous Ge₂₆Sb₂₁Se₃₀Te₂₃", "family": "selector and phase-change alloys", "design": {"base": "Te", "second": "Ge", "second_percent": 26, "third": "Se", "third_percent": 30, "fourth": "Sb", "fourth_percent": 21}, "nominal_atomic_percent": {"Ge": 26.0, "Sb": 21.0, "Se": 30.0, "Te": 23.0}, "method": "One cell of this glass, which learned potentials quenched from the melt and DFT then relaxed. One cell's values scatter about the glass's. The melts were cooled under a load, which was chosen to bring six trial glasses near their measured densities. So fast a quench leaves more disorder than a real glass has, and the composition may really crystallise or unmix. VASP then calculated the cells in r²SCAN+rVV10 at one k-point, without spin. A cell counts as relaxed if no force is over 0.15 eV/Å. A learned potential proposes how the ions follow a strain or a field, and directions in which it slides are pinned. That can leave one cell's modulus a fifth too high. The moduli are Voigt's averages, an upper bound. Neighbours are counted within 0.4 Å of the sum of their covalent radii but not across four-membered rings, and their means are over the atoms. The mean bond length averages each kind of bond's median. The formation energy is from the elements' crystals and molecules, whose runs had their own cutoff and k-meshes, with no correction. The electrons' responses are plain r²SCAN's. The spectrum is of independent electrons on a finer mesh, with the empty bands raised by HSE06's shift. Tauc's line is fitted where α is 100,000 to 400,000 per cm. The index is at 1550 nm, from that spectrum alone. The index leaves out the defects' absorption, below the Tauc gap or under 0.25 eV in r²SCAN. A nearly gapless cell's index can be a fifth from the others'.", "check_against_measurements": {"summary": "Against measurements on chalcogenide films and glasses, this method's mean error, and its root-mean-square error in a change, were: density 3% low and 4% (32 cases, and 1 with no value); Young's modulus 14% low and 20% (32 cases); index 7% high and 11% (18 cases); dielectric constant κ 4% high and 24% (8 cases, and 2 with no value); Tauc gap 22% low and 29% (27 cases). Over amorphous materials of all sorts, they were 1% high and 2% for 50 bond lengths, and 1% high and 13% for 53 coordination numbers. Between like materials the Tauc gap did no better than predicting no change. There were too few cases to judge dielectric constant κ. No formation energy or thermal conductivity was compared.", "properties": {"density": {"bar": "met", "least_change_taken_as_resolved": "10%"}, "Young's modulus": {"bar": "missed, with an error in a change of 20%, against a bar of 13% and 44% for predicting no change", "least_change_taken_as_resolved": "22%"}, "refractive index": {"bar": "missed, with an error in a change of 11%, against a bar of 3.5% and 22% for predicting no change", "least_change_taken_as_resolved": "13%"}, "mean bond length": {"bar": "missed, with an error in a change of 2.7% among films, against a bar of 2% and 22% for predicting no change", "least_change_taken_as_resolved": "4%"}, "mean coordination number": {"bar": "missed, with an error in a change of 13% (15% among films), against a bar of 10% and 69% for predicting no change", "least_change_taken_as_resolved": "17%"}}, "failed": {"Tauc gap, between like materials": "an error in a change of 29%, against a bar of 9% and 24% for predicting no change"}}, "atoms_in_the_cell": {"Ge": 27, "Sb": 22, "Se": 31, "Te": 24}, "density_g_per_cm3": 5.352, "youngs_modulus_gpa": 26.665, "mean_coordination": 2.923, "mean_bond_length_angstrom": 2.693, "formation_energy_ev_per_atom": -0.066, "bulk_modulus_gpa": 21.64, "shear_modulus_gpa": 10.298, "failures": [], "structure_from_the_learned_potential": {"cubic_cell_side_angstrom": 14.608, "positions_angstrom": {"Ge": [[13.767, 9.451, 6.438], [13.101, 4.581, 9.076], [0.693, 11.683, 6.248], [2.422, 11.212, 9.759], [6.412, 9.874, 9.153], [6.397, 7.318, 4.978], [3.202, 14.335, 7.728], [11.382, 10.285, 0.262], [9.152, 1.694, 7.258], [9.951, 3.518, 12.653], [4.321, 10.307, 5.993], [7.751, 5.694, 10.715], [5.539, 0.581, 5.651], [0.312, 14.559, 12.119], [11.347, 11.921, 5.252], [2.493, 7.121, 6.079], [2.925, 9.052, 0.978], [0.74, 11.582, 13.606], [1.216, 14.485, 1.64], [7.792, 13.852, 11.68], [7.967, 0.759, 2.727], [12.826, 0.851, 8.868], [5.174, 11.323, 12.899], [10.817, 2.897, 4.492], [13.906, 0.922, 6.567], [9.412, 2.463, 1.168], [13.217, 2.881, 1.534]], "Sb": [[4.854, 0.984, 11.622], [8.574, 10.803, 2.061], [7.257, 4.968, 0.815], [11.248, 13.298, 11.944], [2.771, 6.15, 2.054], [5.487, 3.65, 8.085], [2.224, 3.849, 3.705], [8.771, 10.205, 10.365], [2.713, 3.447, 9.091], [9.959, 9.123, 7.771], [6.097, 6.872, 13.511], [10.156, 4.845, 9.528], [0.485, 6.248, 0.292], [4.217, 2.325, 1.947], [4.978, 12.991, 2.154], [7.003, 2.125, 10.067], [1.673, 7.175, 10.355], [0.922, 3.828, 13.205], [5.299, 6.074, 9.635], [11.17, 8.33, 3.573], [14.174, 5.509, 4.853], [14.272, 9.25, 12.879]], "Se": [[13.749, 13.338, 14.009], [10.508, 1.494, 9.282], [3.221, 8.856, 7.521], [10.083, 0.693, 5.363], [3.28, 0.045, 3.278], [2.814, 11.864, 5.013], [2.184, 11.501, 0.86], [5.787, 11.479, 7.473], [2.053, 12.659, 11.887], [4.381, 4.76, 0.48], [9.55, 8.811, 0.672], [9.218, 9.803, 4.483], [5.234, 9.281, 4.067], [1.132, 12.979, 8.281], [7.167, 0.419, 7.652], [12.003, 10.992, 7.554], [13.419, 9.311, 0.903], [10.035, 4.76, 0.248], [13.948, 2.52, 10.109], [13.194, 2.702, 13.803], [7.395, 3.839, 12.275], [12.955, 10.307, 4.14], [2.782, 0.962, 10.013], [9.692, 1.302, 13.677], [13.258, 13.432, 10.242], [0.345, 1.998, 2.903], [11.477, 1.502, 2.349], [8.34, 7.493, 12.183], [10.742, 12.203, 1.536], [2.144, 8.05, 13.342], [12.847, 3.015, 5.967]], "Te": [[1.801, 1.681, 6.469], [4.701, 9.288, 11.061], [13.946, 5.853, 11.406], [12.841, 5.346, 2.285], [9.422, 12.887, 9.651], [6.304, 0.322, 0.558], [7.119, 7.714, 7.822], [5.459, 13.086, 10.546], [1.01, 7.992, 4.133], [5.612, 9.196, 0.458], [11.244, 7.513, 9.708], [2.413, 1.357, 14.313], [7.879, 11.51, 13.084], [0.828, 5.941, 7.761], [13.79, 13.517, 4.88], [11.768, 6.966, 5.978], [8.086, 6.44, 3.069], [0.214, 9.619, 9.842], [11.531, 10.497, 12.227], [3.649, 4.517, 11.578], [8.981, 4.308, 6.941], [6.542, 2.609, 4.112], [4.379, 5.472, 5.342], [6.848, 13.133, 4.309]]}}, "structure_relaxed_by_dft": {"cubic_cell_side_angstrom": 14.658, "positions_angstrom": {"Ge": [[13.568, 9.22, 6.207], [13.106, 4.407, 9.141], [0.668, 11.569, 6.268], [2.539, 11.293, 9.761], [6.314, 9.904, 9.155], [7.485, 8.475, 4.976], [3.286, 14.493, 7.779], [11.417, 10.314, 0.103], [9.204, 1.711, 7.339], [9.945, 3.344, 12.666], [4.305, 10.274, 5.93], [7.85, 5.685, 10.926], [5.49, 0.86, 5.788], [0.554, 0.055, 12.325], [11.384, 11.915, 5.257], [2.461, 7.108, 6.048], [2.959, 9.118, 1.054], [0.742, 11.591, 13.604], [1.145, 14.57, 1.765], [7.918, 14.043, 11.703], [7.917, 0.602, 2.784], [12.853, 0.715, 8.907], [5.171, 11.499, 12.971], [10.866, 2.926, 4.545], [13.94, 0.894, 6.63], [9.417, 2.27, 1.165], [13.231, 2.817, 1.542]], "Sb": [[4.858, 1.103, 11.763], [8.41, 11.441, 1.284], [7.491, 5.12, 1.002], [11.489, 13.235, 11.924], [2.963, 6.124, 2.086], [5.364, 3.757, 8.253], [2.38, 3.972, 3.958], [8.772, 10.184, 10.169], [2.65, 3.537, 9.364], [9.835, 9.061, 7.696], [6.288, 6.96, 13.705], [10.221, 4.893, 9.659], [0.706, 6.17, 0.24], [4.261, 2.39, 2.187], [4.771, 13.015, 2.463], [6.998, 2.201, 10.149], [1.548, 7.172, 10.09], [0.969, 3.713, 13.199], [5.414, 6.124, 9.902], [10.796, 8.356, 3.341], [14.103, 5.592, 4.688], [14.393, 9.187, 12.906]], "Se": [[13.803, 13.355, 13.992], [10.561, 1.418, 9.33], [3.151, 8.857, 7.485], [10.015, 0.739, 5.373], [3.104, 0.106, 3.491], [2.678, 11.551, 4.784], [2.14, 11.5, 0.854], [5.6, 11.534, 7.505], [2.167, 12.663, 11.968], [4.633, 4.648, 0.63], [9.404, 9.109, 0.61], [9.177, 10.236, 4.217], [5.369, 9.348, 4.027], [1.293, 13.012, 8.227], [7.162, 0.534, 7.752], [11.933, 10.786, 7.511], [13.286, 9.091, 0.793], [10.135, 4.564, 0.216], [13.858, 2.387, 10.272], [13.202, 2.582, 13.886], [7.399, 3.806, 12.46], [12.878, 10.326, 4.024], [2.812, 0.989, 10.115], [9.843, 1.115, 13.732], [13.339, 13.323, 10.09], [0.348, 2.062, 2.887], [11.477, 1.457, 2.438], [8.511, 7.461, 12.368], [10.878, 12.416, 1.086], [2.245, 8.106, 13.475], [12.897, 2.987, 6.059]], "Te": [[1.745, 1.763, 6.646], [4.759, 9.36, 11.23], [13.997, 5.832, 11.357], [12.871, 5.355, 2.108], [9.444, 12.88, 9.691], [6.16, 0.133, 0.698], [6.878, 7.639, 7.88], [5.53, 13.195, 10.664], [0.985, 7.948, 4.008], [5.742, 9.317, 0.56], [11.345, 7.49, 9.54], [2.333, 1.25, 14.319], [7.923, 11.642, 13.09], [0.652, 5.945, 7.608], [13.848, 13.539, 4.954], [11.675, 6.995, 5.764], [8.376, 6.364, 3.455], [0.283, 9.716, 9.892], [11.686, 10.422, 12.119], [3.663, 4.424, 11.884], [9.036, 4.339, 7.104], [6.608, 2.702, 3.979], [4.4, 5.524, 5.432], [6.65, 13.33, 4.587]]}}, "run_times": ["melt and quench on a learned NEP in LAMMPS, and an anneal on PET-MAD-S 1.6, 6 runs (96 to 104 atoms): 726 to 1,140 s each on 4 vCPUs (AMD EPYC, Intel Xeon).", "r²SCAN+rVV10 relaxation in VASP, 6 runs (96 to 104 atoms): 702 to 1,949 s each on 16 vCPUs (AMD EPYC).", "r²SCAN response to a field in VASP, 4 runs (96 to 104 atoms): 3,192 to 9,360 s each on 16 vCPUs (AMD EPYC).", "r²SCAN+rVV10 force constants in VASP, 4 runs (96 to 104 atoms): 483 to 984 s each on 16 vCPUs (AMD EPYC, Intel Xeon).", "r²SCAN+rVV10 elastic constants in VASP, 6 runs (96 to 104 atoms): 735 to 1,640 s each on 16 vCPUs (AMD EPYC).", "HSE06 levels in VASP, 4 runs (96 to 104 atoms): 173 to 304 s each on 16 vCPUs (AMD EPYC).", "r²SCAN optical spectrum in VASP, 4 runs (96 to 104 atoms): 511 to 1,093 s each on 16 vCPUs (AMD EPYC)."]}